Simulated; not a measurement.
{"formula": "WFeRhPt", "space_group": "I-4m2", "property": "orbital make-up of the electronic states", "method": {"name": "r²SCAN, with Löwdin's projections of the states", "program": "our DFT code", "known_error": "In our tests on 61 crystals, our DFT code and VASP agreed within 0.05 eV on a centre and 1 point on a share nine times in ten, but another choice of orbitals often changes a share by 10 to 60% of itself, and typically moves a centre by 0.1 eV, or by 0.3 for an early metal's d and 0.7 for a metal's p."}, "notes": ["Our DFT code projects the states on free atoms' orbitals, made orthogonal by Löwdin's method, and our own script averages over energy, so counts and shares are approximate.", "A shell's centre is the mean energy of the middle 80% of its filled states, over all its element's atoms, and its marks are the means around their 10% and 90% points. Its count includes its share of the bonds, so a formally empty shell has one too.", "Energies are from the Fermi level, and states are counted down to −12 eV, or −17 for W 5d. A shell may have gaps between its marks, so its centre is a mean and needn't be a level. Weight in a distant band can pull a mark far out, and the centre too.", "Densities of states are of both spins, and are converged to about 5%, except beside narrow peaks and in dips. Those at the Fermi level are averaged over about 0.1 eV, so beside a steep edge they take in its tail.", "The rest of the states lies in shells that aren't named, such as most elements' outer s, or in no orbital, as between the atoms. Most metals' empty p shells aren't projected on, so their neighbours' counts and shares take in part of that weight.", "These states are calculated without spin–orbit coupling, which would split Pt 5d and W 5d.", "The remaining notes are on the crystal's structure and ground state.", "r²SCAN puts the magnetic metals Cr, Fe and Co too low in energy beside many of their compounds, so one that has been made can seem unstable, most of all where that element is among its competing phases.", "r²SCAN can give a metal moments that are too large, or that the real one lacks, and can choose the wrong order."], "values": {"filled_shells": {"W 5d": {"electrons_per_atom": 4.9, "centre_eV": -3.44, "lower_mark_eV": -6.3, "upper_mark_eV": -0.8}, "Fe 3d": {"electrons_per_atom": 6.6, "centre_eV": -3.17, "lower_mark_eV": -5.5, "upper_mark_eV": -0.9}, "Rh 4d": {"electrons_per_atom": 8.3, "centre_eV": -3.37, "lower_mark_eV": -6.1, "upper_mark_eV": -1.4}, "Pt 5d": {"electrons_per_atom": 8.8, "centre_eV": -4.61, "lower_mark_eV": -6.4, "upper_mark_eV": -1.9}}, "states_at_the_fermi_level_per_eV_per_atom": 0.41, "mean_states_per_eV_per_atom_in_ranges_from_the_fermi_level": {"−1.5 to 0 eV": 0.7, "−0.3 to 0 eV": 0.46, "0 to 0.3 eV": 0.41, "0 to 1.5 eV": 0.93}, "shares_at_the_fermi_level_percent": {"W 5d": 34, "Fe 3d": 28, "Rh 4d": 17, "Pt 5d": 10, "the rest": 10}, "states_at_the_fermi_level_per_eV_per_atom_of_its_element": {"W 5d": 0.56, "Fe 3d": 0.46, "Rh 4d": 0.28, "Pt 5d": 0.17}}, "structure": {"cell": {"a": 3.833, "c": 7.676}, "sites": [["W", "2a", 0, 0, 0], ["Fe", "2b", 0, 0, 0.5], ["Rh", "2c", 0, 0.5, 0.25], ["Pt", "2d", 0, 0.5, 0.75]], "relaxed_in": "r²SCAN", "starting_structure": "a calculated one from the Alexandria database"}, "ground_state": {"method": "r²SCAN", "program": "our DFT code", "energy_above_hull_meV_per_atom": 34, "magnetic_order": "ferromagnetic"}, "notes_on_the_results": {"notes": ["Within 1.5 eV of the Fermi level the density of states, per eV and atom and averaged over about 0.1 eV, is highest (1.39) at +1.15 eV. Within 1.5 eV of the Fermi level it is lowest (0.41) at +0.05 eV."]}, "run_times": {"this_property": ["Our DFT code, r²SCAN single point with density of states (4 atoms, 10×10×10 k-mesh, 19×19×19 k-mesh for the density of states, spin-polarised): 33 s on 16 vCPUs (AMD EPYC)."]}}